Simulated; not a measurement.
{"formula": "Ca4IrGa", "space_group": "C2/c", "property": "Bader charges", "method": {"name": "r²SCAN, with Bader's analysis of the density", "program": "our DFT code", "known_error": "In our tests on over 100 crystals, our DFT code's and VASP's mean charges of an element differed by 0.01 e in the median, and by about 0.3 e at most, in perchlorates, where our DFT code's match a calculation with all the electrons."}, "notes": ["A Bader charge is not an oxidation state: in a salt it's usually smaller, and in an alloy it also counts how the atoms share the space.", "Our own script averages the atoms' charges, and gives any maximum of the density on a bond between two like atoms of a non-metal or metalloid to those atoms.", "Electrons between the atoms, as in an electride, count as an atom's unless the density has a maximum there.", "The values leave out spin–orbit coupling."], "structure": {"cell": {"a": 9.097, "b": 13.551, "c": 6.167, "beta": 116.58}, "sites": [["Ca", "8f", 0.1175, 0.1703, 0.0758], ["Ca", "8f", 0.2108, 0.4349, 0.3094], ["Ir", "4e", 0, 0.002, 0.25], ["Ga", "4e", 0, 0.6347, 0.25]], "relaxed_in": "r²SCAN", "starting_structure": "a calculated one from the Alexandria database"}, "values": {"mean_charges_e": {"Ca": 1.21, "Ir": -2.24, "Ga": -2.61}, "mean_basin_volumes_Å3": {"Ca": 17.8, "Ir": 38.6, "Ga": 60.0}}, "ground_state": {"method": "r²SCAN", "program": "our DFT code", "energy_above_hull_meV_per_atom": 26, "magnetic_order": "none"}, "run_times": {"this_property": ["Our DFT code, r²SCAN single point with Bader charges (12 atoms, 288 k-points): 23 s on 16 vCPUs (AMD EPYC)."]}}